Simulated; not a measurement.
{"material": "amorphous SiO₂/largely crystalline HfO₂ with an oxide layer of 50% Bi and 50% Rb", "family": "dipole layers between amorphous silica and largely crystalline hafnia", "design": {"dopant": "Rb", "codopant": "Bi", "share": 50}, "added_cations_1e14_per_cm2": {"Bi": 3.63, "Rb": 3.63}, "method": "Learned potentials made this structure. NEP89 quenched the two films, and PET-MAD relaxed them, and then, with every mass set to 25 u, melted the middle of the stack at 5000 K, held it at 3200 K for 4.5 ps, cooled it to 1400 K in 9 ps and then to 100 K, and relaxed it. r²SCAN at 500 eV (PAW, Γ point, dipole correction) then relaxed it for up to 12 steps, towards 0.12 eV/Å. Atoms tagged 0 stayed where the potentials put them, and those tagged 2 moved as one body. The undoped stacks' and crystalline oxides' values were calculated beforehand in the DFT code, with the same PAW files. A threshold shift is the vacuum step of a blank, which is the same stack with a layer of HfO₂, less this stack's.", "check_against_measurements": "This method missed its check: for six elements, differences between mean shifts were 0.32 V off, where 0.25 was allowed and predicting no change gives 0.44. That supports a large change's direction, and not its size. The other quantities are unchecked. No measured shift was compared for Bi. No measured shift was compared for Rb.", "limits": "There is no silicon channel, gate metal or fixed charge, and the layer was put at the interface by hand. The potentials have no explicit long-range electrostatics. PET-MAD's energies favour large dipoles more than r²SCAN's do, so it probably exaggerates differences between layers. The slab's free faces can set its gap. The melt's height is fixed by an assumed volume for each oxide, which the added thickness mostly repeats.", "note": "This is one small glass. Its step scatters from glass to glass by 0.6 to 1.2 V, depending on the layer, so only the mean of many is a prediction. A state's shares are as the DFT code divides it among the atoms, and another division would give other shares.", "zero_of_the_shifts": "The blank only adds HfO₂ to HfO₂, which should shift nothing, yet its vacuum step lies 0.26 ± 0.05 V from that of the stack with no layer, for an unknown cause. So the zero of these shifts is unsure by about that much, and those from the blank were mostly more negative than the measured ones.", "threshold_shift_of_all_cells_V": {"mean": -1.422, "standard_error": 0.084, "cells": 125, "mean_from_the_stack_with_no_layer": -1.171}, "r2SCAN": {"vacuum_step_hafnia_less_silica_eV": 0.113, "slab_gap_eV": 3.322, "highest_filled_state_shares": {"Si": 0.0, "O": 0.87, "Hf": 0.03, "Bi": 0.1, "Rb": 0.0}, "lowest_empty_state_shares": {"Si": 0.01, "O": 0.43, "Hf": 0.04, "Bi": 0.46, "Rb": 0.06}, "threshold_shift_V": -1.532, "largest_force_left_eV_per_angstrom": 0.096, "dopants": {"Bi": {"effective_coordination_number": 3.51, "oxygen_bond_angstrom": 2.155, "share_of_its_oxygens_on_Si": 0.23, "share_of_its_oxygens_on_Hf": 0.69}, "Rb": {"effective_coordination_number": 6.64, "oxygen_bond_angstrom": 3.025, "share_of_its_oxygens_on_Si": 0.57, "share_of_its_oxygens_on_Hf": 0.38}}, "Si_O_Si_bridges": 46, "oxygens_on_one_Si": 4, "O_O_bonds": 0}, "structure_from_the_learned_potentials": {"cell_angstrom": [10.5, 10.5, 30.0], "elements": "Si O O Si Si Si Si O O Si Si O Si O O O O O O Si O O Si O O O O Si O Si O Si O O O O O O Si O O O Si O Si O Si Si O Si O Si Si O O Si O O O O O O O Si O Si O O O O O O O O O Hf Hf Hf O O O Hf O Hf O Hf O Hf Hf Hf O O O Hf O O Hf Hf O O Hf Hf O O O Hf O O Hf O O Hf O O O O O Hf Hf O O Hf O O Hf O O Hf Hf O O O O O O O O O O O Hf O O O O Bi Rb O Rb O Rb O O Bi Rb O Bi O Bi O", "tags": "0001100000110101011101100110010111110111010011111000110111100100101010101212122222122221221121121121212111221112112121221122122221112112112111221111111111111111", "positions_angstrom": [[0.76, 0.581, 6.178], [4.452, 4.374, 8.344], [8.65, 3.185, 7.067], [3.705, 3.663, 12.537], [9.947, 5.33, 10.565], [4.683, 7.5, 6.877], [5.706, 1.906, 6.27], [0.191, 9.733, 6.884], [2.17, 0.05, 5.525], [8.631, 1.666, 6.478], [6.105, 7.084, 10.792], [4.484, 7.316, 10.615], [9.533, 9.768, 8.027], [1.36, 6.157, 14.044], [4.379, 6.017, 6.264], [0.756, 5.066, 11.517], [1.183, 1.844, 7.103], [2.171, 0.281, 11.909], [10.046, 4.26, 13.698], [8.485, 0.973, 12.848], [5.341, 3.475, 6.006], [5.825, 10.21, 9.581], [6.014, 5.622, 13.418], [3.704, 10.429, 7.78], [3.813, 7.754, 8.233], [4.813, 10.238, 11.975], [10.097, 6.935, 10.169], [9.352, 4.511, 7.671], [2.787, 3.875, 6.367], [0.985, 4.878, 13.161], [4.206, 8.718, 5.887], [8.591, 4.139, 12.948], [10.289, 9.579, 9.47], [8.72, 5.01, 11.579], [8.253, 0.243, 14.237], [7.431, 0.434, 11.675], [7.197, 1.58, 5.728], [6.68, 8.472, 11.418], [3.23, 4.338, 9.452], [6.222, 5.868, 11.805], [8.646, 0.603, 7.72], [3.734, 4.038, 10.952], [1.56, 3.396, 7.314], [2.054, 3.38, 8.86], [3.209, 7.279, 9.612], [2.237, 3.828, 13.205], [0.392, 8.366, 10.375], [3.655, 0.849, 11.616], [1.999, 8.223, 10.104], [7.62, 7.162, 8.026], [9.89, 1.242, 5.485], [4.726, 0.668, 8.81], [6.235, 10.004, 11.153], [4.012, 2.072, 12.608], [8.622, 8.436, 8.023], [0.765, 10.304, 12.639], [6.992, 6.776, 9.476], [3.85, 1.276, 10.048], [4.8, 4.466, 13.42], [9.582, 4.357, 9.267], [0.354, 4.46, 7.035], [1.018, 9.98, 14.176], [4.675, 0.869, 5.55], [4.265, 4.461, 6.719], [10.046, 0.82, 12.322], [3.661, 10.243, 6.155], [2.575, 5.816, 9.476], [8.454, 5.859, 7.442], [0.328, 8.859, 11.926], [5.608, 1.663, 7.887], [8.21, 2.593, 12.8], [6.298, 7.531, 7.139], [10.069, 8.625, 20.836], [6.51, 1.594, 24.513], [1.937, 10.366, 18.698], [5.072, 1.593, 22.987], [6.062, 1.522, 19.091], [10.327, 5.088, 22.983], [6.184, 10.342, 22.7], [8.954, 5.087, 24.451], [3.658, 6.848, 22.508], [10.322, 1.592, 22.984], [5.702, 6.929, 14.209], [5.069, 8.594, 22.993], [3.656, 10.346, 22.505], [7.657, 10.341, 24.085], [8.916, 3.333, 22.5], [3.387, 6.834, 20.33], [7.66, 6.841, 24.086], [7.66, 3.338, 24.083], [10.032, 6.889, 18.936], [5.912, 4.849, 17.047], [3.698, 8.598, 24.465], [0.73, 5.092, 19.019], [7.526, 5.145, 20.604], [8.91, 6.843, 22.501], [3.358, 10.358, 20.338], [8.59, 10.327, 20.449], [1.258, 8.593, 24.512], [10.037, 5.105, 20.831], [2.407, 6.843, 24.09], [8.585, 3.362, 20.402], [6.193, 3.341, 22.692], [2.862, 8.278, 15.931], [7.248, 10.242, 18.755], [3.323, 3.334, 20.353], [0.943, 3.34, 22.692], [6.515, 5.089, 24.513], [0.727, 1.677, 19.072], [4.745, 10.241, 18.881], [0.312, 8.98, 16.855], [2.409, 3.341, 24.086], [2.26, 8.58, 20.52], [2.065, 6.902, 18.601], [0.936, 6.843, 22.699], [4.779, 8.586, 20.891], [0.934, 10.344, 22.699], [8.665, 6.84, 20.398], [2.405, 10.344, 24.089], [8.95, 8.593, 24.456], [9.877, 10.28, 18.906], [6.039, 8.574, 19.314], [3.7, 1.593, 24.462], [3.665, 3.339, 22.504], [6.094, 5.192, 19.073], [6.185, 6.844, 22.702], [1.263, 5.09, 24.512], [10.321, 8.594, 22.985], [5.076, 5.09, 22.988], [7.14, 3.336, 18.944], [4.784, 1.593, 20.786], [7.49, 8.594, 20.737], [8.906, 10.344, 22.498], [4.786, 5.059, 20.751], [10.049, 1.58, 20.797], [6.51, 8.592, 24.515], [2.243, 1.577, 20.556], [4.588, 3.226, 18.768], [1.257, 1.596, 24.514], [7.51, 1.533, 20.6], [0.76, 8.563, 19.108], [2.251, 5.13, 20.479], [3.704, 5.092, 24.457], [8.95, 1.588, 24.458], [5.984, 1.689, 16.989], [1.968, 10.146, 16.191], [8.729, 3.823, 16.428], [0.139, 1.395, 16.996], [3.239, 7.947, 13.137], [4.766, 6.929, 18.878], [9.315, 7.667, 14.121], [7.253, 6.929, 18.82], [1.926, 3.319, 18.766], [9.187, 10.434, 16.83], [5.785, 9.717, 15.139], [9.915, 3.396, 18.893], [4.71, 3.267, 16.625], [0.671, 5.314, 16.974], [2.408, 6.23, 16.303], [7.443, 4.865, 13.853]]}, "structure_after_r2SCAN": {"cell_angstrom": [10.5, 10.5, 30.0], "elements": "Si O O Si Si Si Si O O Si Si O Si O O O O O O Si O O Si O O O O Si O Si O Si O O O O O O Si O O O Si O Si O Si Si O Si O Si Si O O Si O O O O O O O Si O Si O O O O O O O O O Hf Hf Hf O O O Hf O Hf O Hf O Hf Hf Hf O O O Hf O O Hf Hf O O Hf Hf O O O Hf O O Hf O O Hf O O O O O Hf Hf O O Hf O O Hf O O Hf Hf O O O O O O O O O O O Hf O O O O Bi Rb O Rb O Rb O O Bi Rb O Bi O Bi O", "tags": "0001100000110101011101100110010111110111010011111000110111100100101010101212122222122221221121121121212111221112112121221122122221112112112111221111111111111111", "positions_angstrom": [[0.76, 0.581, 6.178], [4.452, 4.374, 8.344], [8.65, 3.185, 7.067], [3.635, 3.618, 12.507], [9.924, 5.363, 10.524], [4.683, 7.5, 6.877], [5.706, 1.906, 6.27], [0.191, 9.733, 6.884], [2.17, 0.05, 5.525], [8.631, 1.666, 6.478], [6.056, 7.059, 10.777], [4.439, 7.319, 10.612], [9.533, 9.768, 8.027], [1.279, 6.112, 13.911], [4.379, 6.017, 6.264], [0.726, 5.025, 11.436], [1.183, 1.844, 7.103], [2.061, 0.287, 11.811], [9.961, 4.204, 13.577], [8.382, 1.051, 12.7], [5.341, 3.475, 6.006], [5.776, 10.156, 9.55], [5.905, 5.604, 13.35], [3.704, 10.429, 7.78], [3.813, 7.754, 8.233], [4.708, 10.184, 11.927], [10.095, 6.945, 10.081], [9.352, 4.511, 7.671], [2.787, 3.875, 6.367], [0.91, 4.814, 13.074], [4.206, 8.718, 5.887], [8.506, 4.183, 12.83], [10.286, 9.606, 9.456], [8.672, 5.137, 11.524], [8.133, 0.416, 14.137], [7.314, 0.44, 11.594], [7.197, 1.58, 5.728], [6.622, 8.444, 11.416], [3.221, 4.346, 9.442], [6.121, 5.789, 11.726], [8.646, 0.603, 7.72], [3.704, 4.034, 10.938], [1.56, 3.396, 7.314], [2.054, 3.38, 8.86], [3.181, 7.283, 9.6], [2.149, 3.751, 13.139], [0.366, 8.37, 10.343], [3.568, 0.817, 11.574], [1.972, 8.229, 10.076], [7.62, 7.162, 8.026], [9.89, 1.242, 5.485], [4.726, 0.668, 8.81], [6.146, 9.96, 11.132], [3.94, 2.027, 12.576], [8.622, 8.436, 8.023], [0.632, 10.325, 12.536], [6.971, 6.782, 9.466], [3.834, 1.283, 10.025], [4.719, 4.417, 13.399], [9.582, 4.357, 9.267], [0.354, 4.46, 7.035], [0.835, 10.064, 14.074], [4.675, 0.869, 5.55], [4.265, 4.461, 6.719], [9.922, 0.836, 12.158], [3.661, 10.243, 6.155], [2.556, 5.819, 9.44], [8.454, 5.859, 7.442], [0.246, 8.841, 11.884], [5.608, 1.663, 7.887], [8.086, 2.66, 12.58], [6.298, 7.531, 7.139], [9.364, 8.569, 20.48], [5.807, 1.546, 24.158], [1.32, 10.316, 18.42], [4.369, 1.544, 22.632], [5.404, 1.458, 18.733], [9.625, 5.04, 22.628], [5.482, 10.293, 22.345], [8.252, 5.038, 24.096], [2.956, 6.8, 22.152], [9.619, 1.544, 22.629], [5.574, 6.941, 14.075], [4.367, 8.546, 22.638], [2.954, 10.298, 22.15], [6.955, 10.293, 23.73], [8.214, 3.284, 22.144], [2.727, 6.794, 20.011], [6.957, 6.792, 23.73], [6.958, 3.289, 23.728], [9.373, 6.849, 18.569], [5.259, 4.795, 16.669], [2.996, 8.55, 24.11], [0.072, 5.036, 18.67], [6.838, 5.089, 20.234], [8.208, 6.794, 22.145], [2.713, 10.311, 20.017], [7.915, 10.27, 20.084], [0.555, 8.545, 24.157], [9.342, 5.06, 20.462], [1.705, 6.794, 23.734], [7.915, 3.309, 20.049], [5.49, 3.292, 22.337], [2.491, 8.252, 15.822], [6.587, 10.177, 18.392], [2.661, 3.295, 20.006], [0.241, 3.292, 22.337], [5.813, 5.04, 24.158], [0.084, 1.638, 18.779], [4.068, 10.186, 18.511], [-0.1, 8.964, 16.57], [1.706, 3.292, 23.731], [1.577, 8.54, 20.225], [1.429, 6.893, 18.318], [0.234, 6.794, 22.344], [4.1, 8.537, 20.522], [0.232, 10.295, 22.344], [7.987, 6.785, 20.034], [1.702, 10.295, 23.734], [8.248, 8.544, 24.1], [9.269, 10.27, 18.583], [5.378, 8.516, 18.955], [2.998, 1.545, 24.106], [2.963, 3.291, 22.148], [5.427, 5.131, 18.714], [5.482, 6.795, 22.346], [0.561, 5.042, 24.157], [9.619, 8.545, 22.63], [4.374, 5.042, 22.633], [6.492, 3.274, 18.571], [4.108, 1.538, 20.419], [6.802, 8.537, 20.376], [8.204, 10.295, 22.143], [4.103, 5.0, 20.388], [9.355, 1.55, 20.454], [5.808, 8.543, 24.16], [1.57, 1.541, 20.238], [3.936, 3.174, 18.404], [0.555, 1.548, 24.158], [6.828, 1.476, 20.235], [0.099, 8.518, 18.81], [1.566, 5.09, 20.131], [3.001, 5.043, 24.102], [8.248, 1.539, 24.103], [5.326, 1.616, 16.619], [1.666, 10.15, 16.121], [8.092, 3.596, 16.147], [-0.309, 1.34, 16.657], [3.084, 7.943, 13.106], [4.086, 6.856, 18.518], [9.33, 7.384, 14.396], [6.585, 6.87, 18.448], [1.288, 3.275, 18.422], [8.772, 10.386, 16.424], [5.518, 9.632, 15.085], [9.272, 3.339, 18.542], [4.061, 3.201, 16.257], [0.178, 5.344, 16.632], [2.063, 6.212, 16.245], [7.362, 4.89, 13.758]]}, "run_times": ["melt and quench of 2 cells with the learned potential PET-MAD, 64 runs (160 atoms): 1,852 to 6,949 s each on 4 vCPUs (AMD EPYC, Intel Xeon).", "r²SCAN relaxation, 125 runs (160 atoms): 99 to 931 s each on 16 vCPUs (AMD EPYC, Intel Xeon).", "HSE06 single point, 3 runs (160 atoms): 389 to 431 s each on 16 vCPUs (AMD EPYC)."]}